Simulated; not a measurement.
{"formula": "Sr2Ge2Se5", "space_group": "P2_1/c", "property": "point defect", "of": {"defect": "N on Se's site", "site": ["Se", "4e", 0.0996, 0.0887, 0.9406]}, "method": {"name": "r²SCAN+rVV10 supercell at one k-point, searched from several starting structures in PBEsol, corrected for its size, and set against HSE06's band edges", "program": "VASP 6.6.1, with our DFT code for the band edges and the permittivity, and pydefect 0.10.1 for the correction", "known_error": "Twenty-four acceptors' levels were 0.26 eV from measured ones on average, and mostly too deep, and localised holes were up to 0.8 eV too deep; formation energies were 0.5 eV off for Schottky and Frenkel pairs, nearly all in halides, and a like calculation of neutral oxygen vacancies was 0.8 eV off."}, "notes": ["Charges from +1 to −1 were calculated, in a supercell of 72 atoms whose images lie 12.1 Å apart. There, at one mean-value k-point, away from Γ, VASP relaxed twelve defect structures with PBEsol, and then, with r²SCAN+rVV10, the best at each charge that the defect held. A relaxation stops, often at its first step in the second functional, once it is predicted to gain under 4 meV more in the first or 8 meV in the second, and that gain is counted. One that runs out of steps may have up to 50 meV left. The size correction (after Kumagai and Oba) uses a static permittivity of 11.5 to 15.6 by axis. Of three sites it is on the one that is lowest at a charge of −1, by 0.83 and 0.93 eV in PBEsol. Its other charges were started only there, and on another site its levels may differ. Of the five sites that Se has, only three were calculated.", "N₂ is taken as no richer than at 1000 K and 1 bar, and all else is at 0 K.", "The remaining notes are on the crystal's structure and ground state.", "The gap in r²SCAN+rVV10 is typically 20 to 30% too narrow, by our tests."], "caution": "Some of these results are doubtful; see the notes after them.", "values": {"host_band_gap_eV": 2.15, "stable_charges": [1, 0, -1], "transition_levels": [{"charges": "+1/0", "above_valence_band_eV": 0.38, "below_conduction_band_eV": 1.77}, {"charges": "0/-1", "above_valence_band_eV": 0.46, "below_conduction_band_eV": 1.69, "kind": "hole localised at the defect"}], "formation_energy_with_fermi_level_at_valence_band_top_eV": {"+1": 2.49, "0": 2.87, "-1": 3.33}, "formation_energy_with_fermi_level_in_mid_gap_eV": 2.25, "growth_for_these_energies": {"favours_the_defect": "most", "chemical_potentials_from_elements_at_0_K_eV": {"N": -1.03, "Se": -0.57}, "in_equilibrium_with": ["elemental Ge", "N₂ gas at 1000 K and 1 bar", "solid SrSe from the Materials Project"]}, "unpaired_electrons": {"+1": 0, "0": 1, "-1": 0}}, "structure": {"cell": {"a": 8.451, "b": 12.29, "c": 12.094, "beta": 130.58}, "sites": [["Sr", "4e", 0.0142, 0.1625, 0.4685], ["Sr", "4e", 0.4597, 0.6971, 0.5211], ["Ge", "4e", 0.1589, 0.0507, 0.1638], ["Ge", "4e", 0.4861, 0.0195, 0.6879], ["Se", "4e", 0.0656, 0.2056, 0.2214], ["Se", "4e", 0.0996, 0.0887, 0.9406], ["Se", "4e", 0.253, 0.5575, 0.9575], ["Se", "4e", 0.3224, 0.5079, 0.286], ["Se", "4e", 0.4776, 0.7125, 0.7928]], "relaxed_in": "r²SCAN+rVV10", "starting_structure": "a calculated one from the Materials Project"}, "ground_state": {"method": "r²SCAN+rVV10", "program": "our DFT code", "energy_above_hull_meV_per_atom": 0, "magnetic_order": "none"}, "notes_on_the_results": {"notes": ["Aligned by the mean electrostatic potential, HSE06's valence-band top lies 0.30 eV below r²SCAN+rVV10's, and its conduction-band bottom 0.21 eV above r²SCAN+rVV10's, whose gap is 1.64 eV with the supercell's settings. Unless it is said below, a deep level stays put while those edges move, so its depth changes by that edge's shift.", "At the level (0/−1) the hole is localised on a single N (one with 2 Ge and 1 Sr neighbours). Its energy is taken from the orbital that it empties, in the distorted cell with that orbital filled, since r²SCAN would spread it out, and moves with the valence-band top from r²SCAN to HSE06. In our tests holes that spread this far over their neighbours came out 0.2 to 0.3 eV too deep in a cell of the usual size.", "At a charge of −1, it has 2 Ge at 1.85 Å, where Se had 2 Ge at 2.39 to 2.45 Å, and lies 0.7 Å off the site. At a charge of +1, it has 2 Ge at 1.82 to 1.89 Å, where Se had 2 Ge at 2.39 to 2.45 Å, and one Ge atom has moved 1.3 Å off its site. At a charge of 0 the defect has the localised hole. 49% of its orbital is on one N. The N's 2 bonds to Ge, of 1.85 Å, lengthen by 0.04 Å, and its bond to Sr, of 2.58 Å, lengthens by 0.21 Å.", "The following capture's numbers are only for information, and aren't settled, since the carrier is loosely trapped, and in GaN such a one's emission came out 0.8 eV too low. At a charge of 0 the defect can capture an electron from the conduction-band bottom, which frees 1.69 eV. The atoms then move, by 3.0 amu^½ Å in mass-weighted distance, and give 0.34 eV to phonons, so the emission peaks at 1.35 eV. Of that relaxation, 0.11 eV is the correction for the cell's size, mostly for the ions' polarisation beyond it. The motion and its forces are only those within the cell. By the forces that set off that motion, the phonons' mean energy is 29 meV, and so the Huang–Rhys factor is 12. That makes the band 0.23 eV wide at half its height in the cold, and 0.33 eV at 300 K. The two states' parabolas cross 1.4 eV up, which is the classical barrier to capture without light. Any error in HSE06's gap passes into these energies.", "Whether the perfect crystal traps a hole as deeply isn't known.", "The charge 0 is stable by only 0.04 eV, which is within this method's error, so it may not be stable at all. Only the nearest neighbours are listed, so longer bonds may be left out."]}, "run_times": {"this_property": ["Our DFT code, r²SCAN single point (36 atoms, 12 k-points): 48 s on 4 vCPUs (AMD EPYC).", "Our DFT code, r²SCAN single point (36 atoms, 54 k-points): 38 s on 16 vCPUs (AMD EPYC).", "Our DFT code, r²SCAN single point with band energies, 3 runs (36 atoms, 12 k-points): from 33 s (bands at 29 k-points) to 57 s (bands at 54 k-points) on 16 vCPUs (AMD EPYC), summing to 2.0 min.", "Our DFT code, HSE06 single point with band energies (36 atoms, 8 k-points, bands at 2 k-points): 6.0 min on 32 vCPUs (AMD EPYC).", "Our DFT code, r²SCAN single point with band energies (36 atoms, 24 k-points, bands at 4 k-points): 19 s on 16 vCPUs (AMD EPYC).", "Our DFT code, r²SCAN DFPT Γ-point phonons, permittivity and Born charges with their ground state (36 atoms, 24 k-points, further k-points of its own for the field's response): 7.3 min on 16 vCPUs (AMD EPYC).", "pydefect, finite-size charge corrections, 24 runs: 2 to 3 s each on 4 vCPUs (AMD EPYC), summing to 60 s.", "Its runs, timed or not, include those on the perfect crystal, and any on an element, but not those behind its hull of competing phases."]}}